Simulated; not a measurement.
{"formula": "Cr3O(PO4)3", "space_group": "P2_1/m", "property": "relaxed structure and formation energy", "method": {"name": "r²SCAN+U (U = 1 eV on Cr)", "program": "dft", "known_error": "On oxides and halides with a U in our tests, it missed measured formation enthalpies by 0.03 eV per atom and volumes by 1% on average. Its competing phases and elements may have used any of our builds. Put on one zero, their energies agreed within 0.13 meV per atom in nine of ten, but about one magnetic run in fifty ended in another state."}, "notes": ["A learned potential took the relaxation's first steps, and DFT finished it. No distortion of lower symmetry was looked for, except any that an order of spins or orbitals brings, so the crystal may be unstable against one.", "The hull is built from a list of measured and predicted phases of these elements, in the same method. Most of those were relaxed by a learned potential and then loosely by DFT, which in a few left the potential's cell as it was.", "The energies of the metals with a U, and of O₂, F₂ and Cl₂, each have a shift that is fitted to measured formation enthalpies.", "The states at the Fermi level are averaged over about 0.1 eV.", "A label such as Cr1 counts that element's sites, in the structure's order.", "The formation energy is relative to Cr's fitted energy, black P (measured enthalpies usually start from red P or else from white P, which lies higher) and O₂'s fitted energy.", "r²SCAN+U can choose the wrong magnetic order, or give one to a crystal that really has none."], "caution": "Some of these results are doubtful; see the notes after them.", "structure": {"cell": {"a": 7.3, "b": 6.212, "c": 10.343, "beta": 99.59}, "sites": [["Cr", "2a", 0, 0, 0], ["Cr", "2e", 0.2304, 0.25, 0.5509], ["Cr", "2e", 0.6395, 0.25, 0.8093], ["P", "2e", 0.2621, 0.25, 0.2277], ["P", "2e", 0.2989, 0.25, 0.8738], ["P", "2e", 0.7859, 0.25, 0.5261], ["O", "2e", 0.0831, 0.25, 0.1182], ["O", "2e", 0.2012, 0.25, 0.3615], ["O", "2e", 0.347, 0.25, 0.7329], ["O", "2e", 0.5033, 0.25, 0.9472], ["O", "2e", 0.6654, 0.25, 0.6343], ["O", "2e", 0.8623, 0.25, 0.9065], ["O", "2e", 0.9915, 0.25, 0.5904], ["O", "4f", 0.1958, 0.0473, 0.9007], ["O", "4f", 0.2665, 0.5508, 0.5582], ["O", "4f", 0.3736, 0.0533, 0.2023]], "relaxed_in": "r²SCAN+U (U = 1 eV on Cr)", "before_relaxation": {"source": "a calculated one from the Alexandria database", "space_group": "P2_1/m", "cell": {"a": 7.44, "b": 6.256, "c": 10.607, "beta": 100.19}, "sites": [["Cr", "2a", 0, 0, 0], ["Cr", "2e", 0.2306, 0.25, 0.549], ["Cr", "2e", 0.6255, 0.25, 0.8076], ["P", "2e", 0.2662, 0.25, 0.2296], ["P", "2e", 0.2948, 0.25, 0.8733], ["P", "2e", 0.786, 0.25, 0.5278], ["O", "2e", 0.092, 0.25, 0.1188], ["O", "2e", 0.2053, 0.25, 0.3594], ["O", "2e", 0.3438, 0.25, 0.7348], ["O", "2e", 0.4994, 0.25, 0.948], ["O", "2e", 0.6725, 0.25, 0.6356], ["O", "2e", 0.866, 0.25, 0.9133], ["O", "2e", 0.991, 0.25, 0.5872], ["O", "4f", 0.1945, 0.0464, 0.8994], ["O", "4f", 0.2709, 0.5527, 0.5567], ["O", "4f", 0.3801, 0.0535, 0.2071]]}}, "values": {"formation_energy_eV_per_atom": -2.268, "energy_above_hull_meV_per_atom": 72, "band_gap_eV": 0.0, "states_at_fermi_level_per_eV_per_atom": 0.22, "unenhanced_sommerfeld_coefficient_mJ_per_K2_per_mol_of_atoms": 0.52, "density_g_per_cm3": 3.28, "volume_Å3_per_atom": 12.17, "magnetic_order": "ferromagnetic", "kind_of_order_is_decided_in_this_method": true, "net_moment_μB_per_formula_unit": 7.0, "dimensions_of_bonding": 3, "is_polar": false, "nearest_neighbours_Å": {"P–O": 1.51, "Cr–O": 1.76}, "neighbours": {"Cr1": "6 O (2 at 1.92 and 4 at 2.01 Å) [CrO₆ octahedron, angles 77 to 103°]", "Cr2": "5 O (1 at 1.86, 2 at 1.89 and 2 at 1.93 Å) [CrO₅ square pyramid]", "Cr3": "6 O (5 at 1.76 to 1.89 and 1 at 2.15 Å) [CrO₆ octahedron, uneven bonds, angles 70 to 109°]", "P1, P2 and P3": "4 O at 1.51 to 1.58 Å", "O1 and O3": "1 P at 1.55 to 1.58 Å and 2 Cr at 1.93 to 2.15 Å", "O2, O4, O5, O7, O8, O9 and O10": "1 P at 1.51 to 1.56 Å and 1 Cr at 1.85 to 1.93 Å (P–O–Cr 102 to 157°)", "O6": "3 Cr (1 at 1.76 and 2 at 2.01 Å)"}, "shortest_distances_of_other_pairs_Å": {"Cr–Cr": 3.11}, "lowest_mixture_of_other_formulas": [{"formula": "CrPO4", "space_group": "Imma", "share_of_atoms": 0.947, "formation_energy_eV_per_atom": -2.47, "structure_is_from": "the Materials Project"}, {"formula": "O2", "share_of_atoms": 0.053}], "energy_above_that_mixture_meV_per_atom": 72}, "notes_on_the_results": {"notes": ["Through its 6 O, Cr1 shares edges with 2 Cr, and corners with 2 Cr (Cr–O–Cr 128°) and 4 P. Through its 5 O, Cr2 shares corners with 1 Cr (Cr–O–Cr 127°) and 5 P. Through its 6 O, Cr3 shares an edge with 1 P, and corners with 3 Cr (Cr–O–Cr 127 to 128°) and 3 P. Through its 4 O, P1 shares corners with 5 Cr. Through its 4 O, P2 shares an edge with 1 Cr, and corners with 3 Cr. Through its 4 O, P3 shares corners with 4 Cr.", "No other structure of this formula was found to lie lower.", "Occupations of the d shells' natural orbitals, out of 1 for each spin, with U = 1 eV on Cr: Cr1, majority 0.98, 0.96, 0.88, 0.34, 0.30 and minority 0.25, 0.22, 0.10 × 2, 0.05; Cr2, majority 0.97, 0.95, 0.80, 0.32, 0.26 and minority 0.26, 0.20, 0.13, 0.10 × 2; Cr3, majority 0.97, 0.81, 0.53, 0.40, 0.35 and minority 0.32, 0.30, 0.18, 0.17, 0.14.", "The electrons with a U may settle in several states, and this is the lowest that a search found in this cell.", "Its Fermi level lies about 0.9 eV below a gap of about 1.0 eV, with 4 holes between them for every 38 atoms.", "The crystal comes out as a metal with its U, which suits insulators: a U favours moments, and an order of charges or orbitals that would open a gap can be missed."]}, "run_times": {"relaxation_and_ground_state": ["The learned potential PET-OMat, first guess at the structure, which DFT may not use (38 atoms): 18 s on 4 vCPUs (AMD EPYC).", "r²SCAN+U single point, 46 runs: from 12 s (38 atoms, 18 k-points, spin-polarised) to 11 min (152 atoms, 60 k-points, spin-polarised) on 16 vCPUs, summing to 46 min.", "r²SCAN+U single point, 6 runs (38 atoms, 12 k-points, spin-polarised, light settings): 19 to 29 s each on 4 vCPUs (AMD EPYC), summing to 2.5 min.", "r²SCAN+U search for the lowest filling of the orbitals, 2 runs (38 atoms, 8 k-points, spin-polarised, light settings): 37 to 67 s each on 4 vCPUs (AMD EPYC).", "r²SCAN+U relaxation, 5 runs (spin-polarised): from 73 s (38 atoms, 80 k-points, 8 steps) to 11 min (152 atoms, 24 k-points, 8 steps) on 16 vCPUs (AMD EPYC), summing to 21 min.", "r²SCAN+U single point with band energies, 2 runs (38 atoms, 240 k-points, spin-polarised): 88 s (bands at 47 k-points) and 2.5 min (bands at 176 k-points) on 16 vCPUs (AMD EPYC).", "Together these used 19 vCPU-hours."]}}